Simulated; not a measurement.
{"formula": "AgGaP2Se6", "space_group": "P-31c", "property": "point defect", "of": {"defect": "O on Se's site"}, "method": {"name": "HSE06 supercell at one k-point, with the atoms held where r²SCAN+rVV10 left them after a search in PBEsol, and corrected for its size", "program": "VASP 6.6.1, with our DFT code for the band gap and the permittivities, and pydefect 0.10.1 for the correction", "known_error": "This sort of defect wasn't checked systematically, but donors' levels deeper than 0.1 eV were 0.3 eV from measured ones on average, and anion vacancies' 0.5 eV; it binds localised holes less deeply than our study in r²SCAN, by up to 2 eV in the widest gaps."}, "notes": ["Charges from +2 to −2 were calculated, in a supercell of 60 atoms whose images lie 11.0 Å apart. There, at one mean-value k-point, away from Γ, VASP relaxed 16 defect structures with PBEsol, and then, with r²SCAN+rVV10, the best at each charge that the defect held. A relaxation stops, often at its first step in the second functional, once it is predicted to gain under 4 meV more in the first or 8 meV in the second, and that gain is counted. One that runs out of steps may have up to 50 meV left. The size correction (after Kumagai and Oba) uses a static permittivity of 6.4 to 18.6 by axis.", "An electron that might trap itself beside it wasn't sought. Only the nearest neighbours are listed, so longer bonds may be left out.", "The remaining notes are on the crystal's structure and ground state.", "A real form can lie above another if it is made at high pressure or temperature. DFT can also misrank two forms, as r²SCAN puts rutile above anatase, and hcp Co above bcc.", "r²SCAN+rVV10 puts Cu's and Ag's filled d levels too high, so such a compound's gap is typically 0.6 to 1.1 eV too narrow, and can close."], "caution": "Some of these results are doubtful; see the notes after them.", "structure": {"cell": {"a": 6.372, "c": 13.404}, "sites": [["Ag", "2c", "1/3", "2/3", 0.25], ["Ga", "2a", 0, 0, 0.25], ["P", "4f", "1/3", "2/3", 0.6665], ["Se", "12i", 0.0171, 0.32, 0.6222]], "relaxed_in": "r²SCAN+rVV10", "starting_structure": "a measured one from the Crystallography Open Database"}, "values": {"host_band_gap_eV": 1.36, "stable_charges": [0], "transition_levels": []}, "ground_state": {"method": "r²SCAN+rVV10", "program": "our DFT code", "energy_above_hull_meV_per_atom": 6, "magnetic_order": "none"}, "notes_on_the_results": {"notes": ["VASP then ran HSE06 on three of the defect's structures and on the perfect cell, with the atoms held. Those are the states that were stable in r²SCAN or might become so, and the hybrid hasn't tested any other charge. The valence-band top is the perfect cell's highest level, moved by r²SCAN's step from its k-point to the true top, and the gap of 1.4 eV is HSE06's by our DFT code.", "The defect is neutral at every Fermi level, with no level found in the gap. No positive state was found to be stable in the gap. No negative state was found to be stable in the gap (though the crossing (0/−1) lies only 0.46 eV inside the conduction band).", "Counting from the valence-band top, the study from r²SCAN+rVV10's energies, in the same gap, has (+1/0) at 0.11 eV. That study's energy at a charge of +1 isn't plain r²SCAN's, whose self-interaction tends to spread a carrier. The trapped hole's energy is taken from its orbital, as calculated in the same structure without that carrier.", "At a charge of 0, it has 1 P at 1.54 Å and 1 Ga at 2.08 Å, where Se had 1 P at 2.20 Å and 1 Ga at 2.62 Å, and lies 0.6 Å off the site.", "In HSE06 some of the charge is in a band at a charge of +1, so that state is left out.", "These further numbers aren't settled. A state at a charge of +1 isn't counted, since some of the charge is in a band. If it is counted, then by HSE06's own states, at +1, 0 and −1, (+1/0) lies 0.04 eV above the valence-band top. The energy of so spread a hole depends on the cell. At its one k-point, the perfect crystal's highest filled level lies 0.10 eV below the valence-band top, and the hole gains up to 0.09 eV by exchange with itself.", "The remaining notes are on the crystal's structure and ground state.", "The crystal lies 6 meV per atom above another structure of this formula, a measured one (COD 1509346) in space group Pbca."]}, "run_times": {"this_property": ["Our DFT code, r²SCAN single point, 2 runs (20 atoms): 14 s (32 k-points) and 25 s (108 k-points) on 4 vCPUs (AMD EPYC).", "Our DFT code, r²SCAN single point with band energies, 3 runs (20 atoms, 75 k-points): from 13 s (bands at 33 k-points) to 18 s (bands at 54 k-points) on 16 vCPUs (AMD EPYC), summing to 44 s.", "Our DFT code, HSE06 single point with band energies (20 atoms, 48 k-points, bands at 2 k-points): 2.4 min on 32 vCPUs (AMD EPYC).", "Our DFT code, r²SCAN single point with band energies (20 atoms, 48 k-points, bands at 4 k-points): 22 s on 4 vCPUs (AMD EPYC).", "Our DFT code, r²SCAN DFPT Γ-point phonons, permittivity and Born charges with their ground state (20 atoms, 75 k-points, 147-point k-mesh for the density and further k-points of its own for the field's response): 2.8 min on 16 vCPUs (AMD EPYC).", "pydefect, finite-size charge corrections, 29 runs: 2 to 4 s each on 4 vCPUs, summing to 73 s.", "Its runs, timed or not, include those on the perfect crystal, and the semilocal search for the defect's structures."]}}